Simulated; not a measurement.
{"formula": "SrAg2ScF8", "space_group": "P-1", "property": "effective masses", "method": {"name": "r²SCAN without spin–orbit coupling or phonons, as the bare bands' conductivity masses, averaged over each edge's carriers at 300 K", "program": "The DFT code and BoltzTraP2 26.3.1"}, "notes": ["A carrier's mass is the harmonic mean over directions.", "The distance to the next band is the least at one k-point, among the states within 0.1 eV of the edge.", "The moments are held in their order, which a real crystal may have lost at 300 K. Another order, even of nearly the same energy, can halve or double a heavy mass.", "Values are capped at 50 mₑ. A heavier mass is only rough, and the interpolation's noise can make it far too light.", "The remaining notes are on the crystal's structure and ground state.", "r²SCAN can choose the wrong magnetic order, or give one to a crystal that really has none."], "caution": "Some of these results are doubtful; see the notes after them.", "structure": {"cell": {"a": 4.282, "b": 5.443, "c": 7.325, "alpha": 91.36, "beta": 89.89, "gamma": 95.05}, "sites": [["Ag", "2i", 0.4892, 0.4977, 0.744], ["Sr", "1a", 0, 0, 0], ["Sc", "1b", 0, 0, 0.5], ["F", "2i", 0.0722, 0.7738, 0.2818], ["F", "2i", 0.0707, 0.7727, 0.7096], ["F", "2i", 0.4171, 0.2258, 0.5052], ["F", "2i", 0.4967, 0.2609, 0.0057]], "relaxed_in": "r²SCAN", "starting_structure": "a calculated one from the Alexandria database"}, "values": {"electron_mass_mₑ": 3.0, "electron_masses_by_direction_mₑ": {"at 3° from c": 1.1, "at 3° from a": 22, "normal to the ac plane": "over 50"}, "electron_density_of_states_mass_mₑ": 5.2, "effective_density_of_conduction_states_at_300_K_per_cm3": 2.9e+20, "distance_to_the_next_conduction_band_of_its_spin_eV": 4.02, "hole_mass_mₑ": 5.6, "hole_masses_by_direction_mₑ": {"at 5° from c": 2.0, "at 5° from a": 23, "normal to the ac plane": "over 50"}, "hole_density_of_states_mass_mₑ": 8.8, "effective_density_of_valence_states_at_300_K_per_cm3": 6.5e+20, "distance_to_the_next_valence_band_of_its_spin_eV": 0.31}, "ground_state": {"method": "r²SCAN", "program": "dft", "energy_above_hull_meV_per_atom": 63, "magnetic_order": "antiferromagnetic", "kind_of_order_is_decided_in_this_method": false}, "notes_on_the_results": {"notes": ["Electrons: 1.06 mₑ at 3° from c, 21.9 at 3° from a and 250 normal to the ac plane, with a harmonic mean of 3.01. Their density-of-states mass, with all bands and valleys, is 5.17 mₑ. At the edge's own wavevector, the next band of its spin lies 4.84 eV higher. Among the states within 0.1 eV of the edge, that vertical distance falls to about 4.02 eV.", "Holes: 2.04 mₑ at 5° from c, 23.4 at 5° from a and 510 normal to the ac plane, with a harmonic mean of 5.60. Their density-of-states mass, with all bands and valleys, is 8.79 mₑ. At the edge's own wavevector, the next band of its spin lies 0.46 eV lower. Among the states within 0.1 eV of the edge, that vertical distance falls to about 0.31 eV.", "The gap of these bands, 0.24 eV, is well under HSE06's, 0.64, so their edges may be other states than the real ones, or have other shapes.", "The magnetic cell is twice as large as the crystal's primitive cell. That folds the bands, so the next band can be the same one, brought from another wavevector.", "The remaining notes are on the crystal's structure and ground state.", "The magnetic order is undecided, since the lowest states are too close to rank with confidence.", "The gap depends on the order: in r²SCAN and on the same k-points, another state, with a net moment of 1.0 μB per formula unit, has a gap that is 0.11 eV narrower.", "Without a U, the gap in r²SCAN of a compound with moments on an open d shell can be several times too narrow."], "on_the_method": {"known_error": "We have no test on magnets or on bands as narrow as its electrons' and holes', whose masses depend strongly on the functional, and whose real carriers often hop as small polarons."}}, "run_times": {"this_property": ["r²SCAN single point with band energies, 2 runs (24 atoms, 120 k-points, spin-polarised): 42 s (bands at 73 k-points) and 69 s (bands at 284 k-points) on 16 vCPUs (AMD EPYC).", "r²SCAN single point with band energies, 3 runs (24 atoms, 120 k-points, spin-polarised): from 65 s (bands at 267 k-points) to 81 s (bands at 320 k-points) on 16 vCPUs (AMD EPYC), summing to 3.8 min.", "BoltzTraP2, band interpolation and Boltzmann transport (24 atoms, 8 bands, 584 irreducible k-points): 6 s on 4 vCPUs (AMD EPYC).", "Together these used 90 vCPU-minutes."]}}